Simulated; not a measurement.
{"formula": "Co2FeO4", "space_group": "Imma", "property": "refractive index and optical absorption", "method": {"name": "r²SCAN+U by independent particles, moved to HSE06's gap, without excitons, local fields, phonons or spin–orbit coupling", "program": "dft", "known_error": "We have no test on magnets, and in our tests on 54 other crystals with direct gaps over 1.2 eV, it missed the refractive index measured below the gap by 3% on average."}, "notes": ["In a magnet one shift for all transitions is crude, and those within an ion's own shell, which colour many such crystals, are missing. Its magnetic order, with its orbitals, has less symmetry than the given structure, and so adds to any difference between polarisations. Domains, or warmth, would average that part out.", "The onsets share the error of HSE06's gap. In our tests on 44 magnetic insulators of 3d metals, HSE06 missed the measured gap, mostly an edge of absorption, by 0.7 eV on average, and was usually too wide.", "Coordinates of k are in the reciprocal axes of the conventional cell.", "The remaining notes are on the crystal's structure and ground state.", "In our tests on oxides, the gap in r²SCAN with a U missed measured ones by 0.5 eV on average, and was about as often too wide as too narrow.", "r²SCAN+U can choose the wrong magnetic order, or give one to a crystal that really has none."], "structure": {"cell": {"a": 5.822, "b": 5.88, "c": 8.279}, "sites": [["Co", "4c", 0.25, 0.25, 0.25], ["Co", "4e", 0, 0.25, 0.6229], ["Fe", "4a", 0, 0, 0], ["O", "8h", 0, 0.0299, 0.2437], ["O", "8i", 0.2329, 0.25, 0.0171]], "relaxed_in": "r²SCAN+U (U = 2.3 eV on Co and 2.5 eV on Fe)", "starting_structure": "a calculated one from the Materials Project"}, "values": {"refractive_index_at_long_wavelengths": 2.29, "electronic_permittivity": 5.24, "refractive_index_at_589_nm": 2.41, "refractive_index_at_589_nm_by_polarisation": {"along a": 2.42, "along b": 2.41, "along c": 2.4}, "birefringence_at_long_wavelengths": 0.016, "birefringence_at_589_nm": 0.02, "abbe_number": null, "onset_of_direct_absorption_at_1_per_μm_eV": 3.18, "onset_above_band_gap_eV": 0.9, "onset_of_direct_absorption_at_10_per_μm_eV": 3.54, "direct_absorption_at_589_nm_per_μm": 0, "efficiency_of_an_ideal_solar_cell_0.5_μm_thick_by_direct_absorption_percent": 2.3}, "ground_state": {"method": "r²SCAN+U", "program": "dft", "energy_above_hull_meV_per_atom": 29, "magnetic_order": "ferrimagnetic"}, "notes_on_the_results": {"notes": ["Every transition is moved up by 1.04 eV, which makes the least direct gap 2.56 eV, as in HSE06. The band gap in HSE06 is 2.29 eV, and without a phonon or the flip of a spin nothing is absorbed between the two.", "The transition across r²SCAN+U's least direct gap, at the zone-boundary point k = (0, 0, 1), is forbidden or nearly so: its Kane energy 2|p|²/m is under 0.01 eV. The first transition at that point whose mean Kane energy is 1 eV or more lies 1.83 eV higher.", "Direct absorption that is under 1 per μm, but can still matter in a thick piece, begins at the least direct gap of 2.56 eV.", "Some polarisation reaches 1 per μm at 3.14 eV, and at 3.33 eV all of them do, a spread of 0.19 eV. By axis, it is first reached at 3.14 eV along a, 3.29 eV along b and 3.30 eV along c.", "Up to 10 eV, the mean ε₂, smoothed, has peaks of 7.4 at 5.3 eV and 6.6 at 6.5 eV.", "The mean index rises by 0.1111 from 656 to 486 nm, for an Abbe number of 12.7, which doesn't count, since the crystal absorbs at or near those wavelengths.", "Sunlight (AM1.5G) offers 9.2 mA/cm² above the band gap of 2.29 eV, of which a film 500 nm thick on a mirror, with no reflection at its front, absorbs 1.3 by direct transitions. With only the radiative loss of a perfect absorber with that gap, a film's efficiency would be 2.3%."]}, "run_times": {"this_property": ["HSE06 single point with band energies (14 atoms, 48 k-points, bands at 4 k-points, spin-polarised): 89 s on 16 vCPUs (Intel Xeon).", "r²SCAN+U single point with independent-particle optics, 2 runs (14 atoms, 300 k-points, spin-polarised): 3.4 min (1 k-point for the optics, 49 empty bands) and 11 min (65 empty bands) on 16 vCPUs (AMD EPYC).", "Together these used 4.2 vCPU-hours."]}}